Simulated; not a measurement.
{"formula": "TlH2SCl", "space_group": "Pmma", "property": "electric field gradients and quadrupole couplings", "method": {"name": "r²SCAN+rVV10", "program": "dft", "known_error": "In our tests on 74 crystals, 83 quadrupole couplings of various elements lay typically 10% from the measured ones, and within 25% four times in five, though small ones can be far off."}, "notes": ["The gradients are for atoms at rest. Vzz is the tensor's principal value of largest size. A coupling is the size of eQVzz/h, for the isotope's tabulated quadrupole moment Q (Stone, IAEA, INDC(NDS)-0833, 2021).", "Spin–orbit coupling is left out, which can move the gradients at and beside Tl. In our tests it moved some heavy elements' by next to nothing, and Bi's in Bi₂Se₃ by over half.", "We haven't compared a gradient at Tl with measurement, so the known error doesn't cover it.", "Our tests had no ²H.", "The remaining notes are on the crystal's structure and ground state.", "Without spin–orbit coupling, the gap in r²SCAN+rVV10 of a halide of Tl or Pb is typically about 10% too narrow.", "With spin–orbit coupling a gap in r²SCAN+rVV10 is usually too narrow, so it needn't be nearer the real one than the gap without."], "caution": "The crystal's structure or ground state is in some doubt; see the notes after the results.", "structure": {"cell": {"a": 8.838, "b": 4.514, "c": 5.739}, "sites": [["Tl", "2a", 0, 0, 0], ["H", "4k", 0.25, 0.2166, 0.393], ["S", "2e", 0.25, 0, 0.5568], ["Cl", "2f", 0.25, 0.5, 0.0429]], "relaxed_in": "r²SCAN+rVV10", "starting_structure": "a calculated one, made by putting other elements into a structure from the Materials Project or the Crystallography Open Database and relaxing it with the learned potential PET-OMat"}, "values": {"sites": {"Tl": {"Vzz_1e21_V_per_m2": 10.5, "asymmetry": 0.19}, "H": {"Vzz_1e21_V_per_m2": 1.9, "asymmetry": 0.15, "isotope": "2H", "quadrupole_coupling_size_MHz": 0.131, "highest_NQR_line_MHz": 0.103}, "S": {"Vzz_1e21_V_per_m2": -19.0, "asymmetry": 0.7, "isotope": "33S", "quadrupole_coupling_size_MHz": 31.8, "highest_NQR_line_MHz": 17.2}, "Cl": {"Vzz_1e21_V_per_m2": -1.68, "asymmetry": 0.46, "Vzz_axis": "along c", "isotope": "35Cl", "quadrupole_coupling_size_MHz": 3.32, "highest_NQR_line_MHz": 1.72}}}, "ground_state": {"method": "r²SCAN+rVV10", "program": "dft", "energy_above_hull_meV_per_atom": 51, "magnetic_order": "none"}, "notes_on_the_results": {"notes": ["By Löwdin's projections, Cl's p orbital along the axis of Vzz holds 1.88 electrons, and the two across it 1.81 each on average. These counts move charge from anions to cations, so they compare only between sites with like neighbours, and to about 0.03 electron. In our tests an imbalance of under 0.2 electron followed the gradient poorly.", "The remaining notes are on the crystal's structure and ground state.", "The crystal's relaxation moved far from the starting structure."]}, "run_times": {"this_property": ["r²SCAN+rVV10 single point with electric field gradients (10 atoms, 180 k-points): 18 s on 4 vCPUs (Intel Xeon).", "r²SCAN+rVV10 single point (10 atoms, 180 k-points): 25 s on 4 vCPUs (Intel Xeon).", "Together these used 2.9 vCPU-minutes."]}}